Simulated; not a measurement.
{"formula": "CaZrCu2", "space_group": "P4/mmm", "property": "electric field gradients and quadrupole couplings", "method": {"name": "r²SCAN", "program": "dft", "known_error": "In our tests on 74 crystals, none a known magnet or with a U, 83 quadrupole couplings lay typically 10% from the measured ones, but small ones can be far off, and in four salts with nearly degenerate d orbitals Fe's Mössbauer splittings were mostly 1.6 to 3 times too large."}, "notes": ["The gradients are for atoms at rest. Vzz is the tensor's principal value of largest size. A coupling is the size of eQVzz/h, for the isotope's tabulated quadrupole moment Q (Stone, IAEA, INDC(NDS)-0833, 2021).", "The gradients are those of the magnetic state, whose order, uneven filling of the orbitals or slight distortion can give a site a gradient or an asymmetry that the structure's symmetry forbids. Where it makes a site's atoms differ, the largest is given. An NQR line leaves out the hyperfine field of that order, which would split it."], "caution": "Some of these results are doubtful; see the notes after them.", "structure": {"cell": {"a": 3.363, "c": 6.919}, "sites": [["Ca", "1a", 0, 0, 0], ["Zr", "1b", 0, 0, 0.5], ["Cu", "2h", 0.5, 0.5, 0.2993]], "relaxed_in": "r²SCAN", "starting_structure": "a calculated one from the Alexandria database"}, "values": {"sites": {"Ca": {"Vzz_1e21_V_per_m2": -2.83, "asymmetry": 0.0, "isotope": "43Ca", "quadrupole_coupling_size_MHz": 2.79, "highest_NQR_line_MHz": 0.599}, "Zr": {"Vzz_1e21_V_per_m2": 6.88, "asymmetry": 0.0, "isotope": "91Zr", "quadrupole_coupling_size_MHz": 29.3, "highest_NQR_line_MHz": 8.79}, "Cu": {"Vzz_1e21_V_per_m2": -1.22, "asymmetry": 0.0, "Vzz_axis": "along c (towards a neighbouring Cu)", "isotope": "63Cu", "quadrupole_coupling_size_MHz": 6.5, "highest_NQR_line_MHz": 3.25}}}, "ground_state": {"method": "r²SCAN", "program": "dft", "energy_above_hull_meV_per_atom": 77, "magnetic_order": "antiferromagnetic", "kind_of_order_is_decided_in_this_method": false}, "notes_on_the_results": {"notes": ["At Cu, a coarser mesh of k-points changes the gradient by 5%.", "By Löwdin's projections, Cu's d orbitals hold 9.68 electrons, and dxy + dx²−y² − (dxz + dyz)/2 − dz² is −0.01, with z along the axis of Vzz. These counts move charge from anions to cations, so they compare only between sites with like neighbours, and to about 0.03 electron. A positive imbalance makes Vzz more positive, but uneven p orbitals, which aren't counted, often outweigh it.", "At Ca and Zr, a coarser mesh of k-points may change the gradient by up to a quarter, or by 0.04 × 10²¹ V/m² where it is small.", "The remaining notes are on the crystal's structure and ground state.", "The magnetic order is undecided, since the lowest states are too close to rank with confidence. DFT often gives a metal weak moments that the real one lacks, so this one's may not be real."]}, "run_times": {"this_property": ["r²SCAN single point with electric field gradients, 2 runs (8 atoms, spin-polarised): 31 s (1,176 k-points) and 59 s (2,592 k-points) on 16 vCPUs.", "r²SCAN single point (8 atoms, 1,350 k-points, spin-polarised): 68 s on 16 vCPUs (Intel Xeon).", "Together these used 42 vCPU-minutes."]}}